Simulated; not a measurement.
{"formula": "Hg2CdSe3", "space_group": "Cc", "property": "Seebeck coefficient against doping and temperature", "of": {"carriers": "holes"}, "method": {"name": "Boltzmann equation at a constant relaxation time, on HSE06's bands with spin–orbit coupling, as our own script fitted them to its levels and r²SCAN's", "program": "The DFT code and BoltzTraP2 26.3.1", "known_error": "In our tests on five undoped semimetals at 300 K, it had the wrong sign in two, and missed the measured coefficients by 8 to 79 μV/K, while it gave another, Fe₂VAl, a false gap of about 1 eV. In later tests with the DFT code on ScAs and WSi₂, whose bands overlap by over 1 eV, it had the right signs, and missed their small coefficients by up to 7 μV/K. In our tests on 16 doped crystals with gaps under 1 eV in r²SCAN, it missed 66 measured coefficients by 20 μV/K in the median, and nine in ten by under 70."}, "notes": ["BoltzTraP2 interpolated the bands from 304 k-points that symmetry leaves distinct, and misses further points near the edges by about 4 meV.", "The undoped values hang on the gap, and the coefficient above all on the assumption that electrons and holes have the same relaxation time. At 300 K they hold only for a perfect crystal, since a real one's defects can outnumber so few carriers.", "Each mass is that of one parabolic band with as many holes and the same conductivity or Seebeck coefficient. Those are of the holes alone, and count the undoped crystal's own among them.", "The values without an axis are for grains of all orientations side by side. In so low a symmetry the axes are the conductivity's principal ones, which are found anew at each doping and temperature.", "While one sign of carrier conducts, the coefficient depends on how the relaxation time changes with energy, and not on its length. The second set of values has scattering in proportion to the density of states, which in doped crystals missed measurements by more, nearly always falling short, and sometimes had the wrong sign.", "Doping only moves the Fermi level in the static crystal's bands, which is crude at 10²¹ per cm³. Phonon drag and polarons are left out, and whether the crystal can be so doped or so heated isn't calculated."], "caution": "Some of these results are doubtful; see the notes after them.", "structure": {"cell": {"a": 7.507, "b": 13.003, "c": 7.514, "beta": 109.53}, "sites": [["Hg", "4a", 0.001, 0.0832, 0.0008], ["Hg", "4a", 0, 0.2505, 0.5], ["Cd", "4a", 0.5001, 0.0833, 0.4993], ["Se", "4a", 0.3737, 0.4163, 0.1246], ["Se", "4a", 0.377, 0.082, 0.1266], ["Se", "4a", 0.3762, 0.249, 0.6243]], "relaxed_in": "r²SCAN+rVV10", "starting_structure": "a calculated one from the Alexandria database"}, "values": {"seebeck_coefficient_microvolt_per_K": null}, "ground_state": {"method": "r²SCAN+rVV10", "program": "dft", "energy_above_hull_meV_per_atom": 20, "magnetic_order": "none"}, "notes_on_the_results": {"notes": ["The fit to HSE06's levels misses by more than our check allows. So the figures are only a guide, and aren't counted as this crystal's values.", "The bands are r²SCAN's, corrected by a fit to HSE06's own levels at 62 k-points. Near the edges the fit misses a point that is left out of it by about 31 meV, on average.", "The bands have a gap of 0.24 eV, against next to no gap or overlap in r²SCAN with spin–orbit coupling. HSE06 was made self-consistent on a thin k-mesh, which can widen a narrow gap by about 0.05 eV.", "Within 0.3 eV of their top, the valence bands have maxima at Γ (one valley) and at Γ (one valley, 0.02 eV lower). Near the valence band's top the fit misses one of HSE06's own levels by 38 meV, so a valley there may be only the fit's, and the holes' masses and coefficients may be well off.", "If the real crystal has a gap, even HSE06 may leave it too narrow or closed, since the structure was relaxed without one, which can move the bonds that set it.", "The undoped crystal's own electrons and holes change the coefficient by 10 μV/K or more up to 10¹⁹ per cm³ at 600 K and up to 10¹⁹ at 900 K, and the second set's often at heavier doping and lower temperature too. Those values, of which some even have their sign reversed, hang on the gap, and on giving electrons and holes the same relaxation time.", "The highest power factor is sought among the dopings of 10¹⁷ to 10²¹ per cm³ that give the coefficient the carriers' own sign, and leave the Fermi level within 0.5 eV of the gap. At 600 and 900 K it is still rising at one of those limits. At 300 and 600 K its coefficient is under 100 μV/K in size, so the carriers' own conduction of heat would leave a poor thermoelectric.", "The remaining notes are on the crystal's structure and ground state.", "The ground state's bands, in r²SCAN+rVV10, touch or overlap only slightly, and that functional can close a real gap."]}, "run_times": {"this_property": ["r²SCAN single point (12 atoms, 3×3×3 k-mesh): 10 s on 4 vCPUs (AMD EPYC 9R45).", "r²SCAN single point (12 atoms, 294 k-points): 44 s on 16 vCPUs (AMD EPYC).", "r²SCAN single point with band energies, 2 runs (12 atoms, 135 k-points): 25 s (bands at 5 k-points) and 50 s (bands at 211 k-points) on 16 vCPUs (AMD EPYC).", "r²SCAN+SOC single point with band energies, 10 runs (12 atoms, 180 k-points): from 64 s (bands at 9 k-points) to 2.1 min (bands at 55 k-points) on 16 vCPUs (AMD EPYC), summing to 15 min.", "Gaussian-process model of a hybrid's correction to the bands, 5 runs: 1 to 3 s each on 4 vCPUs (Intel Xeon), summing to 10 s.", "HSE06+SOC single point with band energies, 9 runs (12 atoms, 18 k-points, bands at 6 k-points, light settings): 1.7 to 4.2 min each on 32 vCPUs (AMD EPYC), summing to 22 min.", "BoltzTraP2, band interpolation and Boltzmann transport (12 atoms, 12 bands, 304 irreducible k-points): 15 s on 4 vCPUs (Intel Xeon).", "BoltzTraP2, band interpolation and search for valleys (12 atoms, 12 bands, 304 irreducible k-points): 13 s on 4 vCPUs (Intel Xeon).", "Together these used 17 vCPU-hours."]}}